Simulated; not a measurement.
{"material": "amorphous Pr₀.₇Ta₀.₃O₁.₈ on GaN", "family": "amorphous insulators on GaN and silicon carbide", "design": {"channel": "GaN", "host": "Pr", "guest": "Ta", "share": 0.3, "nitrogen": 0}, "what": "one periodic stack of amorphous Pr₀.₇Ta₀.₃O₁.₈ and GaN(0001), with two interfaces", "formula": "Ga120Pr25Ta11H18N120O74", "method": "Quenched from the melt with the learned potential PET-MAD, and partly relaxed in r²SCAN (our DFT code) with the channel's inner planes held. The barriers use this stack's line-up, HSE06 edges for the channel, and dielectric-dependent PBE0 edges for the vibrating glass. The channel is two mirrored halves, whose backs are capped with hydrogen and face each other across a gap.", "check_against_measurements": {"summary": "Barriers for holes were compared with 18 photoemission values from three groups, mostly of simple oxides on GaN. A change of insulator within one group's values was 0.63 eV off, against 1.03 eV for predicting no change, but among the metal oxides alone it was hardly better than predicting no change. Barriers for electrons failed the same check (1.6 eV off, no better than no change), and oxynitrides, the interface's own dipole and the other properties are unchecked.", "properties": {"barrier for holes": {"bar": "missed, with an error in a change of 0.63 eV, where 0.5 was allowed and predicting no change gives 1.03", "least_change_taken_as_resolved": "0.65 eV"}}, "failed": {"barrier for electrons": "an error in a change of 1.63 eV, against a bar of 0.50 and 1.60 for predicting no change"}}, "known_limit": "Against 12 measured cases on GaN and SiC, ten of this method's conduction edges were within about 0.8 eV, as often high as low. MgO's was about 3 eV too low, and that of an oxide of Al and Ti 1.5 eV too high. So a change in the barrier for electrons between insulators was no better than predicting none. Where our DFT code holds a lanthanide's 4f shell in the core, it uses pslibrary's PAW files with an added f projector. That projector was set by agreement with VASP, so a repeat in VASP isn't wholly independent.", "caveats": ["The learned potential treated Pr as La. DFT has Pr with its 4f shell in the core, so the edges leave out any 4f levels.", "By our own rule, a cell is partly crystallised if its cations' strongest Bragg peak is over half a perfect crystal's. Glassy ones have 0.15 to 0.4 of it, and some lie between.", "The hybrid's gaps of these glasses can miss those of real films by about 2 eV either way. Silica's is 9.9 eV against a measured 8.9 (Afanas'ev and Stesmans, 2000), and MgO's barriers on GaN are 2.3 eV for holes and 0.1 for electrons, against a measured 1.2 and 2.8 (Supardan and colleagues, 2019)."], "quench_ps": 13.8, "partly_crystallised": false, "strongest_bragg_peak_of_the_cations": 0.236, "barriers_ev": {"electrons": 1.176, "holes": 1.115}, "r2scan_gap_at_one_k_point_ev": 2.026, "largest_force_left_ev_angstrom": 0.048, "structure_from_learned_potential": {"lattice_angstrom": [[9.567, 5.524, 0.0], [-9.567, 5.524, 0.0], [0.0, 0.0, 46.515]], "sites_fractional": [["Ga", 0.9972, 0.5005, 0.6054], ["Ga", 0.1618, 0.8296, 0.6041], ["Ga", 0.9993, 0.9979, 0.6007], ["Ga", 0.1684, 0.3331, 0.6027], ["Ga", 0.3338, 0.6768, 0.6043], ["Ga", 0.3313, 0.1604, 0.6028], ["Ga", 0.4963, 0.5014, 0.6024], ["Ga", 0.6675, 0.8336, 0.6014], ["Ga", 0.5073, 0.0054, 0.6049], ["Ga", 0.6592, 0.3388, 0.6029], ["Ga", 0.828, 0.6655, 0.6026], ["Ga", 0.8387, 0.168, 0.6041], ["N", 0.1615, 0.6644, 0.5898], ["N", 0.3341, 0.9941, 0.59], ["N", 0.1674, 0.1664, 0.5889], ["N", 0.3313, 0.505, 0.5904], ["N", 0.5034, 0.8384, 0.5896], ["N", 0.4925, 0.3334, 0.5889], ["N", 0.6633, 0.6652, 0.5886], ["N", 0.8328, 0.0015, 0.5889], ["N", 0.672, 0.1741, 0.5909], ["N", 0.8318, 0.5008, 0.59], ["N", 0.9963, 0.8299, 0.5892], ["N", 0.0017, 0.3357, 0.5905], ["Ga", 0.1656, 0.6661, 0.5479], ["Ga", 0.3336, 0.9985, 0.5478], ["Ga", 0.1675, 0.1672, 0.547], ["Ga", 0.333, 0.5011, 0.5477], ["Ga", 0.4999, 0.8341, 0.5475], ["Ga", 0.499, 0.3333, 0.5471], ["Ga", 0.6664, 0.6662, 0.5468], ["Ga", 0.8331, 0.0006, 0.5469], ["Ga", 0.6674, 0.1674, 0.5481], ["Ga", 0.8338, 0.5, 0.5477], ["Ga", 0.9999, 0.8324, 0.5471], ["Ga", 0.0001, 0.3341, 0.5479], ["N", 0.0, 0.5, 0.5336], ["N", 0.1667, 0.8333, 0.5336], ["N", 0.0, 0.0, 0.5336], ["N", 0.1667, 0.3333, 0.5336], ["N", 0.3333, 0.6667, 0.5336], ["N", 0.3333, 0.1667, 0.5336], ["N", 0.5, 0.5, 0.5336], ["N", 0.6667, 0.8333, 0.5336], ["N", 0.5, 0.0, 0.5336], ["N", 0.6667, 0.3333, 0.5336], ["N", 0.8333, 0.6667, 0.5336], ["N", 0.8333, 0.1667, 0.5336], ["Ga", 0.0, 0.5, 0.4915], ["Ga", 0.1667, 0.8333, 0.4915], ["Ga", 0.0, 0.0, 0.4915], ["Ga", 0.1667, 0.3333, 0.4915], ["Ga", 0.3333, 0.6667, 0.4915], ["Ga", 0.3333, 0.1667, 0.4915], ["Ga", 0.5, 0.5, 0.4915], ["Ga", 0.6667, 0.8333, 0.4915], ["Ga", 0.5, 0.0, 0.4915], ["Ga", 0.6667, 0.3333, 0.4915], ["Ga", 0.8333, 0.6667, 0.4915], ["Ga", 0.8333, 0.1667, 0.4915], ["N", 0.1667, 0.6667, 0.4778], ["N", 0.3333, 1.0, 0.4778], ["N", 0.1667, 0.1667, 0.4778], ["N", 0.3333, 0.5, 0.4778], ["N", 0.5, 0.8333, 0.4778], ["N", 0.5, 0.3333, 0.4778], ["N", 0.6667, 0.6667, 0.4778], ["N", 0.8333, 1.0, 0.4778], ["N", 0.6667, 0.1667, 0.4778], ["N", 0.8333, 0.5, 0.4778], ["N", 0.0, 0.8333, 0.4778], ["N", 1.0, 0.3333, 0.4778], ["Ga", 0.1667, 0.6667, 0.4357], ["Ga", 0.3333, 1.0, 0.4357], ["Ga", 0.1667, 0.1667, 0.4357], ["Ga", 0.3333, 0.5, 0.4357], ["Ga", 0.5, 0.8333, 0.4357], ["Ga", 0.5, 0.3333, 0.4357], ["Ga", 0.6667, 0.6667, 0.4357], ["Ga", 0.8333, 1.0, 0.4357], ["Ga", 0.6667, 0.1667, 0.4357], ["Ga", 0.8333, 0.5, 0.4357], ["Ga", 0.0, 0.8333, 0.4357], ["Ga", 1.0, 0.3333, 0.4357], ["N", 0.0, 0.5, 0.4219], ["N", 0.1667, 0.8333, 0.4219], ["N", 0.0, 0.0, 0.4219], ["N", 0.1667, 0.3333, 0.4219], ["N", 0.3333, 0.6667, 0.4219], ["N", 0.3333, 0.1667, 0.4219], ["N", 0.5, 0.5, 0.4219], ["N", 0.6667, 0.8333, 0.4219], ["N", 0.5, 0.0, 0.4219], ["N", 0.6667, 0.3333, 0.4219], ["N", 0.8333, 0.6667, 0.4219], ["N", 0.8333, 0.1667, 0.4219], ["Ga", 0.0, 0.5, 0.3799], ["Ga", 0.1667, 0.8333, 0.3799], ["Ga", 0.0, 0.0, 0.3799], ["Ga", 0.1667, 0.3333, 0.3799], ["Ga", 0.3333, 0.6667, 0.3799], ["Ga", 0.3333, 0.1667, 0.3799], ["Ga", 0.5, 0.5, 0.3799], ["Ga", 0.6667, 0.8333, 0.3799], ["Ga", 0.5, 0.0, 0.3799], ["Ga", 0.6667, 0.3333, 0.3799], ["Ga", 0.8333, 0.6667, 0.3799], ["Ga", 0.8333, 0.1667, 0.3799], ["N", 0.1667, 0.6667, 0.3661], ["N", 0.3333, 1.0, 0.3661], ["N", 0.1667, 0.1667, 0.3661], ["N", 0.3333, 0.5, 0.3661], ["N", 0.5, 0.8333, 0.3661], ["N", 0.5, 0.3333, 0.3661], ["N", 0.6667, 0.6667, 0.3661], ["N", 0.8333, 1.0, 0.3661], ["N", 0.6667, 0.1667, 0.3661], ["N", 0.8333, 0.5, 0.3661], ["N", 0.0, 0.8333, 0.3661], ["N", 1.0, 0.3333, 0.3661], ["H", 0.3333, 1.0, 0.3442], ["H", 0.1667, 0.1667, 0.3442], ["H", 0.3333, 0.5, 0.3442], ["H", 0.5, 0.8333, 0.3442], ["H", 0.6667, 0.6667, 0.3442], ["H", 0.6667, 0.1667, 0.3442], ["H", 0.8333, 0.5, 0.3442], ["H", 0.0, 0.8333, 0.3442], ["H", 1.0, 0.3333, 0.3442], ["Ga", 0.0005, 0.4922, 0.0091], ["Ga", 0.1635, 0.818, 0.9995], ["Ga", 0.005, 0.9942, 0.9984], ["Ga", 0.171, 0.3415, 0.9994], ["Ga", 0.3349, 0.6589, 0.0109], ["Ga", 0.3363, 0.1662, 0.9998], ["Ga", 0.5053, 0.4982, 0.9966], ["Ga", 0.671, 0.8297, 0.999], ["Ga", 0.4974, 0.9939, 0.9985], ["Ga", 0.6703, 0.3264, 0.9958], ["Ga", 0.8354, 0.6632, 0.9995], ["Ga", 0.8384, 0.1607, 0.0007], ["N", 0.1676, 0.6587, 0.0168], ["N", 0.3299, 0.9919, 0.0127], ["N", 0.1675, 0.1685, 0.0123], ["N", 0.3415, 0.4957, 0.0153], ["N", 0.5021, 0.8295, 0.0139], ["N", 0.5075, 0.3328, 0.0124], ["N", 0.6688, 0.6628, 0.013], ["N", 0.8369, 0.993, 0.0136], ["N", 0.6669, 0.1599, 0.0123], ["N", 0.8333, 0.4941, 0.0132], ["N", 0.0029, 0.8276, 0.0137], ["N", 0.0008, 0.3273, 0.016], ["Ga", 0.1663, 0.6679, 0.0588], ["Ga", 0.3331, 0.9994, 0.0551], ["Ga", 0.1664, 0.1661, 0.0549], ["Ga", 0.3347, 0.496, 0.0572], ["Ga", 0.5038, 0.8365, 0.0567], ["Ga", 0.5015, 0.3337, 0.0546], ["Ga", 0.6662, 0.6658, 0.055], ["Ga", 0.8343, 0.9986, 0.0555], ["Ga", 0.6667, 0.1668, 0.0548], ["Ga", 0.8301, 0.499, 0.0562], ["Ga", 0.0001, 0.8331, 0.0555], ["Ga", 0.0001, 0.3303, 0.0576], ["N", 0.0, 0.5, 0.0696], ["N", 0.1667, 0.8333, 0.0696], ["N", 0.0, 0.0, 0.0696], ["N", 0.1667, 0.3333, 0.0696], ["N", 0.3333, 0.6667, 0.0696], ["N", 0.3333, 0.1667, 0.0696], ["N", 0.5, 0.5, 0.0696], ["N", 0.6667, 0.8333, 0.0696], ["N", 0.5, 0.0, 0.0696], ["N", 0.6667, 0.3333, 0.0696], ["N", 0.8333, 0.6667, 0.0696], ["N", 0.8333, 0.1667, 0.0696], ["Ga", 0.0, 0.5, 0.1117], ["Ga", 0.1667, 0.8333, 0.1117], ["Ga", 0.0, 0.0, 0.1117], ["Ga", 0.1667, 0.3333, 0.1117], ["Ga", 0.3333, 0.6667, 0.1117], ["Ga", 0.3333, 0.1667, 0.1117], ["Ga", 0.5, 0.5, 0.1117], ["Ga", 0.6667, 0.8333, 0.1117], ["Ga", 0.5, 0.0, 0.1117], ["Ga", 0.6667, 0.3333, 0.1117], ["Ga", 0.8333, 0.6667, 0.1117], ["Ga", 0.8333, 0.1667, 0.1117], ["N", 0.1667, 0.6667, 0.1254], ["N", 0.3333, 1.0, 0.1254], ["N", 0.1667, 0.1667, 0.1254], ["N", 0.3333, 0.5, 0.1254], ["N", 0.5, 0.8333, 0.1254], ["N", 0.5, 0.3333, 0.1254], ["N", 0.6667, 0.6667, 0.1254], ["N", 0.8333, 1.0, 0.1254], ["N", 0.6667, 0.1667, 0.1254], ["N", 0.8333, 0.5, 0.1254], ["N", 0.0, 0.8333, 0.1254], ["N", 1.0, 0.3333, 0.1254], ["Ga", 0.1667, 0.6667, 0.1675], ["Ga", 0.3333, 1.0, 0.1675], ["Ga", 0.1667, 0.1667, 0.1675], ["Ga", 0.3333, 0.5, 0.1675], ["Ga", 0.5, 0.8333, 0.1675], ["Ga", 0.5, 0.3333, 0.1675], ["Ga", 0.6667, 0.6667, 0.1675], ["Ga", 0.8333, 1.0, 0.1675], ["Ga", 0.6667, 0.1667, 0.1675], ["Ga", 0.8333, 0.5, 0.1675], ["Ga", 0.0, 0.8333, 0.1675], ["Ga", 1.0, 0.3333, 0.1675], ["N", 0.0, 0.5, 0.1813], ["N", 0.1667, 0.8333, 0.1813], ["N", 0.0, 0.0, 0.1813], ["N", 0.1667, 0.3333, 0.1813], ["N", 0.3333, 0.6667, 0.1813], ["N", 0.3333, 0.1667, 0.1813], ["N", 0.5, 0.5, 0.1813], ["N", 0.6667, 0.8333, 0.1813], ["N", 0.5, 0.0, 0.1813], ["N", 0.6667, 0.3333, 0.1813], ["N", 0.8333, 0.6667, 0.1813], ["N", 0.8333, 0.1667, 0.1813], ["Ga", 0.0, 0.5, 0.2233], ["Ga", 0.1667, 0.8333, 0.2233], ["Ga", 0.0, 0.0, 0.2233], ["Ga", 0.1667, 0.3333, 0.2233], ["Ga", 0.3333, 0.6667, 0.2233], ["Ga", 0.3333, 0.1667, 0.2233], ["Ga", 0.5, 0.5, 0.2233], ["Ga", 0.6667, 0.8333, 0.2233], ["Ga", 0.5, 0.0, 0.2233], ["Ga", 0.6667, 0.3333, 0.2233], ["Ga", 0.8333, 0.6667, 0.2233], ["Ga", 0.8333, 0.1667, 0.2233], ["N", 0.1667, 0.6667, 0.2371], ["N", 0.3333, 1.0, 0.2371], ["N", 0.1667, 0.1667, 0.2371], ["N", 0.3333, 0.5, 0.2371], ["N", 0.5, 0.8333, 0.2371], ["N", 0.5, 0.3333, 0.2371], ["N", 0.6667, 0.6667, 0.2371], ["N", 0.8333, 1.0, 0.2371], ["N", 0.6667, 0.1667, 0.2371], ["N", 0.8333, 0.5, 0.2371], ["N", 0.0, 0.8333, 0.2371], ["N", 1.0, 0.3333, 0.2371], ["H", 0.3333, 1.0, 0.259], ["H", 0.1667, 0.1667, 0.259], ["H", 0.3333, 0.5, 0.259], ["H", 0.5, 0.8333, 0.259], ["H", 0.6667, 0.6667, 0.259], ["H", 0.6667, 0.1667, 0.259], ["H", 0.8333, 0.5, 0.259], ["H", 0.0, 0.8333, 0.259], ["H", 1.0, 0.3333, 0.259], ["O", 0.5934, 0.5224, 0.6985], ["O", 0.4823, 0.956, 0.9597], ["O", 0.6378, 0.359, 0.6419], ["Pr", 0.6046, 0.2813, 0.7411], ["O", 0.8384, 0.8061, 0.7552], ["O", 0.6783, 0.8206, 0.6416], ["O", 0.0279, 0.5058, 0.7087], ["O", 0.1518, 0.75, 0.9625], ["O", 0.803, 0.762, 0.6959], ["O", 0.6039, 0.4902, 0.7592], ["Ta", 0.6823, 0.5319, 0.8649], ["Pr", 0.6712, 0.9696, 0.6761], ["O", 0.8361, 0.5666, 0.728], ["O", 0.8626, 0.1667, 0.6452], ["Pr", 0.0868, 0.2053, 0.935], ["O", 0.0214, 0.7677, 0.908], ["Pr", 0.3755, 0.4718, 0.7626], ["Pr", 0.9679, 0.68, 0.6758], ["O", 0.3382, 0.1377, 0.6415], ["O", 0.4876, 0.4172, 0.873], ["O", 0.3227, 0.5345, 0.7198], ["O", 0.574, 0.9361, 0.7242], ["Pr", 0.3705, 0.5596, 0.8579], ["O", 0.8718, 0.0263, 0.9077], ["Ta", 0.0349, 0.148, 0.6647], ["Pr", 0.7582, 0.2963, 0.6664], ["O", 0.6716, 0.6946, 0.8603], ["O", 0.13, 0.9644, 0.772], ["O", 0.2424, 0.142, 0.9068], ["Pr", 0.1301, 0.7667, 0.8613], ["O", 0.3445, 0.1701, 0.9609], ["O", 0.5016, 0.0973, 0.9084], ["Pr", 0.0945, 0.6673, 0.7468], ["O", 0.7401, 0.524, 0.9017], ["O", 0.1485, 0.5634, 0.8726], ["Ta", 0.8419, 0.4616, 0.8139], ["O", 0.0789, 0.3023, 0.6979], ["O", 0.3952, 0.6107, 0.8074], ["O", 0.2949, 0.7573, 0.702], ["Pr", 0.4336, 0.7486, 0.9406], ["O", 0.8723, 0.6205, 0.8426], ["Pr", 0.2415, 0.9594, 0.9335], ["O", 0.497, 0.5202, 0.6437], ["Ta", 0.0394, 0.3641, 0.8721], ["O", 0.9177, 0.3371, 0.9034], ["Ta", 0.4323, 0.7386, 0.7224], ["O", 0.9966, 0.003, 0.6401], ["Pr", 0.9408, 0.8271, 0.8053], ["O", 0.5448, 0.9371, 0.7987], ["O", 0.893, 0.042, 0.693], ["Ta", 0.3746, 0.7705, 0.8043], ["O", 0.1706, 0.3203, 0.6436], ["O", 0.843, 0.6536, 0.9603], ["Pr", 0.4138, 0.309, 0.6739], ["O", 0.5265, 0.1999, 0.6949], ["O", 0.9595, 0.4135, 0.8325], ["Pr", 0.5382, 0.1403, 0.8209], ["O", 0.1749, 0.4034, 0.9631], ["O", 0.5453, 0.0318, 0.6449], ["O", 0.9527, 0.1813, 0.8532], ["O", 0.5707, 0.8727, 0.9022], ["O", 0.7937, 0.6562, 0.643], ["Pr", 0.5039, 0.3375, 0.929], ["Pr", 0.3317, 0.9583, 0.6701], ["Pr", 0.2177, 0.1659, 0.8596], ["O", 0.7892, 0.2522, 0.7182], ["O", 0.981, 0.4935, 0.6461], ["O", 0.6341, 0.0639, 0.8594], ["O", 0.0509, 0.9349, 0.8465], ["O", 0.692, 0.3263, 0.9562], ["O", 0.4975, 0.5023, 0.9574], ["O", 0.0602, 0.4282, 0.7622], ["Pr", 0.7138, 0.9441, 0.7645], ["O", 0.9233, 0.6034, 0.7868], ["Pr", 0.7206, 0.1246, 0.929], ["O", 0.7462, 0.2988, 0.7908], ["Pr", 0.8306, 0.8161, 0.9293], ["O", 0.1689, 0.1239, 0.6865], ["O", 0.664, 0.3873, 0.8361], ["Pr", 0.0267, 0.9856, 0.7244], ["O", 0.0188, 0.9785, 0.9588], ["Ta", 0.2907, 0.139, 0.7778], ["O", 0.5711, 0.7055, 0.7464], ["O", 0.8779, 0.1712, 0.9627], ["Pr", 0.2061, 0.5327, 0.6718], ["Pr", 0.9513, 0.5669, 0.9327], ["O", 0.3515, 0.1845, 0.8169], ["O", 0.3605, 0.2499, 0.7437], ["Pr", 0.7737, 0.9597, 0.8597], ["Ta", 0.4628, 0.9531, 0.8817], ["O", 0.1925, 0.374, 0.8383], ["O", 0.5335, 0.7289, 0.6877], ["O", 0.3434, 0.9974, 0.8592], ["O", 0.1364, 0.8215, 0.6439], ["O", 0.4487, 0.1089, 0.7736], ["O", 0.9316, 0.1508, 0.7515], ["O", 0.2044, 0.7663, 0.8085], ["O", 0.2013, 0.2517, 0.7841], ["O", 0.3307, 0.711, 0.6424], ["Ta", 0.9773, 0.3205, 0.728], ["Ta", 0.6493, 0.6641, 0.6655], ["O", 0.6577, 0.827, 0.9594], ["O", 0.4019, 0.7899, 0.8472], ["O", 0.177, 0.3488, 0.893], ["O", 0.1005, 0.8344, 0.7118], ["Ta", 0.7166, 0.6371, 0.7326], ["Pr", 0.0091, 0.25, 0.8018], ["O", 0.3069, 0.812, 0.9048], ["O", 0.8432, 0.9754, 0.8077], ["O", 0.3419, 0.7303, 0.7612]]}, "structure_after_r2scan": {"lattice_angstrom": [[9.567, 5.524, 0.0], [-9.567, 5.524, 0.0], [0.0, 0.0, 46.515]], "sites_fractional": [["Ga", 0.9939, 0.5015, 0.6064], ["Ga", 0.1611, 0.8301, 0.6057], ["Ga", 0.9986, 0.0017, 0.6019], ["Ga", 0.1666, 0.336, 0.6035], ["Ga", 0.3333, 0.6738, 0.6036], ["Ga", 0.3295, 0.1641, 0.6038], ["Ga", 0.4957, 0.5013, 0.6026], ["Ga", 0.6657, 0.8333, 0.6008], ["Ga", 0.5024, 0.006, 0.6057], ["Ga", 0.6585, 0.3409, 0.6025], ["Ga", 0.8279, 0.6668, 0.6033], ["Ga", 0.8344, 0.1689, 0.6037], ["N", 0.1599, 0.6652, 0.5903], ["N", 0.3312, 0.9965, 0.5909], ["N", 0.1657, 0.1692, 0.5893], ["N", 0.331, 0.5033, 0.5898], ["N", 0.5024, 0.841, 0.5895], ["N", 0.4909, 0.3337, 0.5886], ["N", 0.6629, 0.6651, 0.5886], ["N", 0.8315, 0.0025, 0.5889], ["N", 0.6679, 0.1737, 0.5908], ["N", 0.8315, 0.5032, 0.5898], ["N", 0.9963, 0.8332, 0.5902], ["N", 0.9993, 0.3372, 0.5907], ["Ga", 0.165, 0.6662, 0.5484], ["Ga", 0.3331, 0.9989, 0.5485], ["Ga", 0.1673, 0.1677, 0.5475], ["Ga", 0.3329, 0.5004, 0.5477], ["Ga", 0.4998, 0.8348, 0.5476], ["Ga", 0.4984, 0.3332, 0.5472], ["Ga", 0.6664, 0.6659, 0.5469], ["Ga", 0.8334, 0.0009, 0.5471], ["Ga", 0.6666, 0.1672, 0.5482], ["Ga", 0.8341, 0.5007, 0.5479], ["Ga", 0.0, 0.833, 0.5479], ["Ga", 0.0001, 0.3347, 0.5482], ["N", 0.0, 0.5, 0.5336], ["N", 0.1667, 0.8333, 0.5336], ["N", 0.0, 0.0, 0.5336], ["N", 0.1667, 0.3333, 0.5336], ["N", 0.3333, 0.6667, 0.5336], ["N", 0.3333, 0.1667, 0.5336], ["N", 0.5, 0.5, 0.5336], ["N", 0.6667, 0.8333, 0.5336], ["N", 0.5, 0.0, 0.5336], ["N", 0.6667, 0.3333, 0.5336], ["N", 0.8333, 0.6667, 0.5336], ["N", 0.8333, 0.1667, 0.5336], ["Ga", 0.0, 0.5, 0.4915], ["Ga", 0.1667, 0.8333, 0.4915], ["Ga", 0.0, 0.0, 0.4915], ["Ga", 0.1667, 0.3333, 0.4915], ["Ga", 0.3333, 0.6667, 0.4915], ["Ga", 0.3333, 0.1667, 0.4915], ["Ga", 0.5, 0.5, 0.4915], ["Ga", 0.6667, 0.8333, 0.4915], ["Ga", 0.5, 0.0, 0.4915], ["Ga", 0.6667, 0.3333, 0.4915], ["Ga", 0.8333, 0.6667, 0.4915], ["Ga", 0.8333, 0.1667, 0.4915], ["N", 0.1667, 0.6667, 0.4778], ["N", 0.3333, 1.0, 0.4778], ["N", 0.1667, 0.1667, 0.4778], ["N", 0.3333, 0.5, 0.4778], ["N", 0.5, 0.8333, 0.4778], ["N", 0.5, 0.3333, 0.4778], ["N", 0.6667, 0.6667, 0.4778], ["N", 0.8333, 1.0, 0.4778], ["N", 0.6667, 0.1667, 0.4778], ["N", 0.8333, 0.5, 0.4778], ["N", 0.0, 0.8333, 0.4778], ["N", 1.0, 0.3333, 0.4778], ["Ga", 0.1667, 0.6667, 0.4357], ["Ga", 0.3333, 1.0, 0.4357], ["Ga", 0.1667, 0.1667, 0.4357], ["Ga", 0.3333, 0.5, 0.4357], ["Ga", 0.5, 0.8333, 0.4357], ["Ga", 0.5, 0.3333, 0.4357], ["Ga", 0.6667, 0.6667, 0.4357], ["Ga", 0.8333, 1.0, 0.4357], ["Ga", 0.6667, 0.1667, 0.4357], ["Ga", 0.8333, 0.5, 0.4357], ["Ga", 0.0, 0.8333, 0.4357], ["Ga", 1.0, 0.3333, 0.4357], ["N", 0.0, 0.5, 0.4219], ["N", 0.1667, 0.8333, 0.4219], ["N", 0.0, 0.0, 0.4219], ["N", 0.1667, 0.3333, 0.4219], ["N", 0.3333, 0.6667, 0.4219], ["N", 0.3333, 0.1667, 0.4219], ["N", 0.5, 0.5, 0.4219], ["N", 0.6667, 0.8333, 0.4219], ["N", 0.5, 0.0, 0.4219], ["N", 0.6667, 0.3333, 0.4219], ["N", 0.8333, 0.6667, 0.4219], ["N", 0.8333, 0.1667, 0.4219], ["Ga", 0.0, 0.5, 0.3799], ["Ga", 0.1667, 0.8333, 0.3799], ["Ga", 0.0, 0.0, 0.3799], ["Ga", 0.1667, 0.3333, 0.3799], ["Ga", 0.3333, 0.6667, 0.3799], ["Ga", 0.3333, 0.1667, 0.3799], ["Ga", 0.5, 0.5, 0.3799], ["Ga", 0.6667, 0.8333, 0.3799], ["Ga", 0.5, 0.0, 0.3799], ["Ga", 0.6667, 0.3333, 0.3799], ["Ga", 0.8333, 0.6667, 0.3799], ["Ga", 0.8333, 0.1667, 0.3799], ["N", 0.1667, 0.6667, 0.3661], ["N", 0.3333, 1.0, 0.3661], ["N", 0.1667, 0.1667, 0.3661], ["N", 0.3333, 0.5, 0.3661], ["N", 0.5, 0.8333, 0.3661], ["N", 0.5, 0.3333, 0.3661], ["N", 0.6667, 0.6667, 0.3661], ["N", 0.8333, 1.0, 0.3661], ["N", 0.6667, 0.1667, 0.3661], ["N", 0.8333, 0.5, 0.3661], ["N", 0.0, 0.8333, 0.3661], ["N", 1.0, 0.3333, 0.3661], ["H", 0.3333, 1.0, 0.3442], ["H", 0.1667, 0.1667, 0.3442], ["H", 0.3333, 0.5, 0.3442], ["H", 0.5, 0.8333, 0.3442], ["H", 0.6667, 0.6667, 0.3442], ["H", 0.6667, 0.1667, 0.3442], ["H", 0.8333, 0.5, 0.3442], ["H", 0.0, 0.8333, 0.3442], ["H", 1.0, 0.3333, 0.3442], ["Ga", 0.0014, 0.4931, 0.0071], ["Ga", 0.1668, 0.8232, 0.9982], ["Ga", 0.0061, 0.9996, 0.9974], ["Ga", 0.1707, 0.3441, 0.9992], ["Ga", 0.3337, 0.6598, 0.009], ["Ga", 0.3375, 0.1706, 0.9993], ["Ga", 0.5047, 0.5005, 0.9966], ["Ga", 0.668, 0.8306, 0.9975], ["Ga", 0.5001, 0.0023, 0.9987], ["Ga", 0.67, 0.3316, 0.995], ["Ga", 0.8364, 0.6683, 0.9986], ["Ga", 0.8378, 0.1636, 0.9999], ["N", 0.1671, 0.6617, 0.0157], ["N", 0.3309, 0.9961, 0.0127], ["N", 0.1682, 0.1716, 0.0122], ["N", 0.341, 0.4982, 0.0153], ["N", 0.5003, 0.8327, 0.013], ["N", 0.5081, 0.3357, 0.0125], ["N", 0.6693, 0.6663, 0.0128], ["N", 0.8358, 0.9945, 0.0127], ["N", 0.669, 0.1662, 0.0124], ["N", 0.8352, 0.4985, 0.0124], ["N", 0.0058, 0.8331, 0.0128], ["N", 0.0001, 0.3287, 0.016], ["Ga", 0.1661, 0.6679, 0.0579], ["Ga", 0.3329, 0.9999, 0.0548], ["Ga", 0.1664, 0.1667, 0.0546], ["Ga", 0.3347, 0.4968, 0.0569], ["Ga", 0.5031, 0.8363, 0.0561], ["Ga", 0.5017, 0.3341, 0.0544], ["Ga", 0.6663, 0.6664, 0.0547], ["Ga", 0.8342, 0.9988, 0.0548], ["Ga", 0.6672, 0.1679, 0.0546], ["Ga", 0.8306, 0.4994, 0.0555], ["Ga", 0.0006, 0.834, 0.0548], ["Ga", 0.9999, 0.3308, 0.0572], ["N", 0.0, 0.5, 0.0696], ["N", 0.1667, 0.8333, 0.0696], ["N", 0.0, 0.0, 0.0696], ["N", 0.1667, 0.3333, 0.0696], ["N", 0.3333, 0.6667, 0.0696], ["N", 0.3333, 0.1667, 0.0696], ["N", 0.5, 0.5, 0.0696], ["N", 0.6667, 0.8333, 0.0696], ["N", 0.5, 0.0, 0.0696], ["N", 0.6667, 0.3333, 0.0696], ["N", 0.8333, 0.6667, 0.0696], ["N", 0.8333, 0.1667, 0.0696], ["Ga", 0.0, 0.5, 0.1117], ["Ga", 0.1667, 0.8333, 0.1117], ["Ga", 0.0, 0.0, 0.1117], ["Ga", 0.1667, 0.3333, 0.1117], ["Ga", 0.3333, 0.6667, 0.1117], ["Ga", 0.3333, 0.1667, 0.1117], ["Ga", 0.5, 0.5, 0.1117], ["Ga", 0.6667, 0.8333, 0.1117], ["Ga", 0.5, 0.0, 0.1117], ["Ga", 0.6667, 0.3333, 0.1117], ["Ga", 0.8333, 0.6667, 0.1117], ["Ga", 0.8333, 0.1667, 0.1117], ["N", 0.1667, 0.6667, 0.1254], ["N", 0.3333, 1.0, 0.1254], ["N", 0.1667, 0.1667, 0.1254], ["N", 0.3333, 0.5, 0.1254], ["N", 0.5, 0.8333, 0.1254], ["N", 0.5, 0.3333, 0.1254], ["N", 0.6667, 0.6667, 0.1254], ["N", 0.8333, 1.0, 0.1254], ["N", 0.6667, 0.1667, 0.1254], ["N", 0.8333, 0.5, 0.1254], ["N", 0.0, 0.8333, 0.1254], ["N", 1.0, 0.3333, 0.1254], ["Ga", 0.1667, 0.6667, 0.1675], ["Ga", 0.3333, 1.0, 0.1675], ["Ga", 0.1667, 0.1667, 0.1675], ["Ga", 0.3333, 0.5, 0.1675], ["Ga", 0.5, 0.8333, 0.1675], ["Ga", 0.5, 0.3333, 0.1675], ["Ga", 0.6667, 0.6667, 0.1675], ["Ga", 0.8333, 1.0, 0.1675], ["Ga", 0.6667, 0.1667, 0.1675], ["Ga", 0.8333, 0.5, 0.1675], ["Ga", 0.0, 0.8333, 0.1675], ["Ga", 1.0, 0.3333, 0.1675], ["N", 0.0, 0.5, 0.1813], ["N", 0.1667, 0.8333, 0.1813], ["N", 0.0, 0.0, 0.1813], ["N", 0.1667, 0.3333, 0.1813], ["N", 0.3333, 0.6667, 0.1813], ["N", 0.3333, 0.1667, 0.1813], ["N", 0.5, 0.5, 0.1813], ["N", 0.6667, 0.8333, 0.1813], ["N", 0.5, 0.0, 0.1813], ["N", 0.6667, 0.3333, 0.1813], ["N", 0.8333, 0.6667, 0.1813], ["N", 0.8333, 0.1667, 0.1813], ["Ga", 0.0, 0.5, 0.2233], ["Ga", 0.1667, 0.8333, 0.2233], ["Ga", 0.0, 0.0, 0.2233], ["Ga", 0.1667, 0.3333, 0.2233], ["Ga", 0.3333, 0.6667, 0.2233], ["Ga", 0.3333, 0.1667, 0.2233], ["Ga", 0.5, 0.5, 0.2233], ["Ga", 0.6667, 0.8333, 0.2233], ["Ga", 0.5, 0.0, 0.2233], ["Ga", 0.6667, 0.3333, 0.2233], ["Ga", 0.8333, 0.6667, 0.2233], ["Ga", 0.8333, 0.1667, 0.2233], ["N", 0.1667, 0.6667, 0.2371], ["N", 0.3333, 1.0, 0.2371], ["N", 0.1667, 0.1667, 0.2371], ["N", 0.3333, 0.5, 0.2371], ["N", 0.5, 0.8333, 0.2371], ["N", 0.5, 0.3333, 0.2371], ["N", 0.6667, 0.6667, 0.2371], ["N", 0.8333, 1.0, 0.2371], ["N", 0.6667, 0.1667, 0.2371], ["N", 0.8333, 0.5, 0.2371], ["N", 0.0, 0.8333, 0.2371], ["N", 1.0, 0.3333, 0.2371], ["H", 0.3333, 1.0, 0.259], ["H", 0.1667, 0.1667, 0.259], ["H", 0.3333, 0.5, 0.259], ["H", 0.5, 0.8333, 0.259], ["H", 0.6667, 0.6667, 0.259], ["H", 0.6667, 0.1667, 0.259], ["H", 0.8333, 0.5, 0.259], ["H", 0.0, 0.8333, 0.259], ["H", 1.0, 0.3333, 0.259], ["O", 0.6016, 0.525, 0.6991], ["O", 0.4981, 0.9899, 0.9591], ["O", 0.6359, 0.3678, 0.6406], ["Pr", 0.5839, 0.3039, 0.7411], ["O", 0.8269, 0.8352, 0.7555], ["O", 0.6763, 0.8164, 0.6406], ["O", 0.0342, 0.5467, 0.7105], ["O", 0.17, 0.7693, 0.9603], ["O", 0.8055, 0.7723, 0.6961], ["O", 0.5947, 0.5105, 0.7597], ["Ta", 0.6739, 0.5635, 0.8656], ["Pr", 0.6554, 0.9593, 0.6731], ["O", 0.8498, 0.6112, 0.7328], ["O", 0.8458, 0.1677, 0.6446], ["Pr", 0.0772, 0.2225, 0.9327], ["O", 0.0159, 0.796, 0.9059], ["Pr", 0.3669, 0.4964, 0.7638], ["Pr", 0.9655, 0.6823, 0.6785], ["O", 0.3273, 0.1524, 0.6427], ["O", 0.4771, 0.4532, 0.8732], ["O", 0.3138, 0.5431, 0.7186], ["O", 0.569, 0.9492, 0.7208], ["Pr", 0.3621, 0.5906, 0.8578], ["O", 0.8682, 0.0474, 0.9064], ["Ta", 0.0181, 0.1632, 0.6659], ["Pr", 0.7303, 0.2836, 0.667], ["O", 0.6694, 0.7306, 0.8621], ["O", 0.1143, 0.986, 0.7712], ["O", 0.2418, 0.1734, 0.9063], ["Pr", 0.1295, 0.8018, 0.8594], ["O", 0.3465, 0.1775, 0.9607], ["O", 0.4969, 0.1302, 0.9071], ["Pr", 0.0922, 0.6976, 0.7516], ["O", 0.7315, 0.5492, 0.9023], ["O", 0.1391, 0.5928, 0.8717], ["Ta", 0.8288, 0.4905, 0.8147], ["O", 0.0348, 0.3166, 0.6962], ["O", 0.4007, 0.6395, 0.8076], ["O", 0.3049, 0.774, 0.6975], ["Pr", 0.4279, 0.7849, 0.939], ["O", 0.8628, 0.6515, 0.8435], ["Pr", 0.2294, 0.9811, 0.9315], ["O", 0.4986, 0.5209, 0.6437], ["Ta", 0.0325, 0.3927, 0.8708], ["O", 0.9079, 0.3635, 0.9024], ["Ta", 0.4276, 0.7493, 0.7211], ["O", 0.9963, 0.0244, 0.6408], ["Pr", 0.9276, 0.8574, 0.8051], ["O", 0.5363, 0.9675, 0.7961], ["O", 0.8761, 0.0479, 0.6933], ["Ta", 0.3742, 0.7967, 0.8033], ["O", 0.1626, 0.3343, 0.6445], ["O", 0.8484, 0.6735, 0.9596], ["Pr", 0.3938, 0.3231, 0.6759], ["O", 0.5005, 0.2059, 0.6955], ["O", 0.9429, 0.4352, 0.8328], ["Pr", 0.5267, 0.1717, 0.8189], ["O", 0.1668, 0.4117, 0.9638], ["O", 0.5321, 0.0385, 0.6459], ["O", 0.9519, 0.2077, 0.8529], ["O", 0.5683, 0.9104, 0.9008], ["O", 0.798, 0.661, 0.6436], ["Pr", 0.4937, 0.347, 0.9272], ["Pr", 0.3187, 0.9794, 0.6747], ["Pr", 0.2057, 0.2007, 0.8581], ["O", 0.7789, 0.3069, 0.7185], ["O", 0.971, 0.4945, 0.647], ["O", 0.6274, 0.0964, 0.8567], ["O", 0.0526, 0.969, 0.8447], ["O", 0.6887, 0.336, 0.9552], ["O", 0.491, 0.501, 0.958], ["O", 0.0495, 0.4607, 0.7638], ["Pr", 0.7042, 0.9667, 0.7629], ["O", 0.9166, 0.6382, 0.7889], ["Pr", 0.7156, 0.1531, 0.9282], ["O", 0.7309, 0.3323, 0.7902], ["Pr", 0.8284, 0.8366, 0.9285], ["O", 0.1578, 0.1534, 0.6889], ["O", 0.6509, 0.4183, 0.8365], ["Pr", 0.0121, 0.9871, 0.7231], ["O", 0.0217, 0.9965, 0.9572], ["Ta", 0.2734, 0.1646, 0.7775], ["O", 0.5653, 0.7229, 0.7463], ["O", 0.8706, 0.1775, 0.9619], ["Pr", 0.1905, 0.5435, 0.6723], ["Pr", 0.9491, 0.5905, 0.9291], ["O", 0.3422, 0.2202, 0.8158], ["O", 0.3464, 0.2777, 0.7437], ["Pr", 0.7638, 0.9886, 0.8593], ["Ta", 0.4597, 0.9894, 0.8797], ["O", 0.1818, 0.4059, 0.8372], ["O", 0.5371, 0.728, 0.6884], ["O", 0.3412, 0.0304, 0.8564], ["O", 0.1383, 0.8205, 0.6453], ["O", 0.4295, 0.131, 0.7728], ["O", 0.9037, 0.1841, 0.7517], ["O", 0.2015, 0.7887, 0.8057], ["O", 0.1811, 0.2746, 0.7831], ["O", 0.3398, 0.6973, 0.6414], ["Ta", 0.9611, 0.3562, 0.7289], ["Ta", 0.65, 0.664, 0.6657], ["O", 0.6474, 0.8256, 0.9582], ["O", 0.399, 0.8207, 0.846], ["O", 0.1698, 0.3776, 0.8923], ["O", 0.1149, 0.862, 0.7104], ["Ta", 0.7117, 0.6583, 0.7336], ["Pr", 0.9909, 0.2759, 0.8013], ["O", 0.3006, 0.8452, 0.902], ["O", 0.8301, 0.0038, 0.8076], ["O", 0.3385, 0.7451, 0.7598]]}, "definitions": "The barrier for holes is the channel's valence edge less the insulator's, and that for electrons is the insulator's conduction edge less the channel's. By our own rule, the glass's valence edge passes over one filled level for every 20 anions, which in oxides usually puts it 0.2 to 0.7 eV under the highest, and with nitrogen can put it further. Its conduction edge passes over up to as many empty levels that are spread over fewer than ten atoms.", "run_times": ["r²SCAN and HSE06 on the channel's crystal in our DFT code (4 atoms): 11 s on 16 vCPUs (Intel Xeon).", "melt, quench and vibrations of the glass with PET-MAD, 6 runs (95 atoms): 2,023 to 2,176 s each on 4 vCPUs (AMD EPYC).", "r²SCAN relaxation of the glass in our DFT code, 6 runs (95 atoms): 211 to 457 s each on 16 vCPUs (Intel Xeon).", "levels of the glass in our DFT code, once with HSE06 and twice with dielectric-dependent PBE0, 6 runs (95 atoms): 240 to 368 s each on 16 vCPUs (AMD EPYC, Intel Xeon).", "melt and quench of the insulator on the channel with PET-MAD, 10 runs (278 atoms): 973 to 2,701 s each on 16 vCPUs (AMD EPYC).", "r²SCAN relaxation of the stack in our DFT code, 10 runs (368 atoms): 512 to 1,136 s each on 16 vCPUs (Intel Xeon)."]}